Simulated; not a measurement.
{"series": "The ions of Ru(allyl)Br(CO)ₙ, in the gas", "what_changes": "the number of CO ligands, n", "about": "These values are gathered from the members' own records, and the series may have further members that aren't given here. A pair of members is compared in the methods that have both. The methods disagree on it if two put it in opposite orders, each by more than any stated margin, and it's otherwise too close to tell if one is within that margin. Signs are counted likewise. A percentage is null where the mean size is within the margin. Agreement between methods doesn't show that they're right.", "quantities": [{"quantity": "the vertical ionisation energy, in eV", "methods_and_checks": ["Single points in PySCF, in a triple-zeta basis with diffuse functions (quadruple zeta for CCSD(T)), on ωB97X-D3(BJ) structures, with a shared spin–orbit shift and, unless the value is vertical, zero-point energy. A member may never have been made. The check that follows covers only the members that are marked as within it. On 24 measured vertical ionisation energies of transition metals' compounds (d⁰ and d¹⁰ halides and oxides, metallocenes and two carbonyls), ωB97M-V is off by a mean of 0.22 eV (2.3%), which passes the limit of 5% that was set beforehand, as do its trends."], "members": [{"member": "Ru(allyl)Br", "ωB97M-V": 8.23, "PBE0-D3(BJ)": 8.06, "r²SCAN-D4": 7.93, "B2GP-PLYP-D3(BJ)": 8.25, "CCSD(T)": 8.21}, {"member": "Ru(allyl)Br(CO)", "ωB97M-V": 8.47, "PBE0-D3(BJ)": 8.38, "r²SCAN-D4": 8.34, "B2GP-PLYP-D3(BJ)": 8.6, "CCSD(T)": 8.6}, {"member": "Ru(allyl)Br(CO)2", "ωB97M-V": 8.4, "PBE0-D3(BJ)": 8.3, "r²SCAN-D4": 8.25, "B2GP-PLYP-D3(BJ)": 8.32}, {"member": "Ru(allyl)Br(CO)3", "ωB97M-V": 8.82, "PBE0-D3(BJ)": 8.77, "r²SCAN-D4": 8.76, "B2GP-PLYP-D3(BJ)": 8.88}], "agreement": {"margin": 0.05, "all methods": {"on_each_member's_sign": {"agree": 4, "disagree": 0}, "on_each_pair's_order": {"agree": 6, "disagree": 0}}, "PBE0-D3(BJ) against ωB97M-V": {"on_each_member's_sign": {"agree": 4, "disagree": 0}, "on_each_pair's_order": {"agree": 6, "disagree": 0}, "mean_difference": -0.103, "mean_absolute_difference_as_percent_of_the_mean_size": 1.2, "mean_absolute_difference_in_changes_between_members_as_percent_of_their_mean_size": 20.1}, "r²SCAN-D4 against ωB97M-V": {"on_each_member's_sign": {"agree": 4, "disagree": 0}, "on_each_pair's_order": {"agree": 6, "disagree": 0}, "mean_difference": -0.16, "mean_absolute_difference_as_percent_of_the_mean_size": 1.9, "mean_absolute_difference_in_changes_between_members_as_percent_of_their_mean_size": 40.2}, "B2GP-PLYP-D3(BJ) against ωB97M-V": {"on_each_member's_sign": {"agree": 4, "disagree": 0}, "on_each_pair's_order": {"agree": 6, "disagree": 0}, "mean_difference": 0.0325, "mean_absolute_difference_as_percent_of_the_mean_size": 0.9, "mean_absolute_difference_in_changes_between_members_as_percent_of_their_mean_size": 36.4}, "CCSD(T) against ωB97M-V": {"on_each_member's_sign": {"agree": 2, "disagree": 0}, "on_each_pair's_order": {"agree": 1, "disagree": 0}, "mean_difference": 0.055, "mean_absolute_difference_as_percent_of_the_mean_size": 0.9, "mean_absolute_difference_in_changes_between_members_as_percent_of_their_mean_size": 62.5}}}, {"quantity": "the adiabatic ionisation energy, in eV", "methods_and_checks": ["Single points in PySCF, in a triple-zeta basis with diffuse functions (quadruple zeta for CCSD(T)), on ωB97X-D3(BJ) structures, with a shared spin–orbit shift and, unless the value is vertical, zero-point energy. A member may never have been made. Each ion has the lowest form that any start reached. Other isomers weren't searched for, and may lie lower. The check that follows covers only the members that are marked as within it. On 23 measured adiabatic ionisation energies of transition metals' compounds (small oxides, carbonyls, Cp compounds and three monofluorides), ωB97M-V is off by a mean of 0.22 eV (2.9%), which passes the limit of 5% that was set beforehand, as do its trends."], "members": [{"member": "Ru(allyl)Br", "note": "The methods disagree on the spin of Ru(allyl)Br⁺: the doublet is lower in B2GP-PLYP-D3(BJ), by up to 0.09 eV. The relaxed Ru(allyl)Br⁺ is taken as the quartet in every method.", "ωB97M-V": 7.9, "PBE0-D3(BJ)": 7.78, "r²SCAN-D4": 7.69, "B2GP-PLYP-D3(BJ)": 7.94, "CCSD(T)": 7.91}, {"member": "Ru(allyl)Br(CO)", "ωB97M-V": 8.13, "PBE0-D3(BJ)": 8.12, "r²SCAN-D4": 8.13, "B2GP-PLYP-D3(BJ)": 8.34, "CCSD(T)": 8.31}, {"member": "Ru(allyl)Br(CO)2", "ωB97M-V": 8.07, "PBE0-D3(BJ)": 8.05, "r²SCAN-D4": 8.06, "B2GP-PLYP-D3(BJ)": 8.17}, {"member": "Ru(allyl)Br(CO)3", "ωB97M-V": 8.28, "PBE0-D3(BJ)": 8.31, "r²SCAN-D4": 8.35, "B2GP-PLYP-D3(BJ)": 8.47}], "agreement": {"margin": 0.05, "all methods": {"on_each_member's_sign": {"agree": 4, "disagree": 0}, "on_each_pair's_order": {"agree": 6, "disagree": 0}}, "PBE0-D3(BJ) against ωB97M-V": {"on_each_member's_sign": {"agree": 4, "disagree": 0}, "on_each_pair's_order": {"agree": 6, "disagree": 0}, "mean_difference": -0.03, "mean_absolute_difference_as_percent_of_the_mean_size": 0.6, "mean_absolute_difference_in_changes_between_members_as_percent_of_their_mean_size": 38.3}, "r²SCAN-D4 against ωB97M-V": {"on_each_member's_sign": {"agree": 4, "disagree": 0}, "on_each_pair's_order": {"agree": 6, "disagree": 0}, "mean_difference": -0.0375, "mean_absolute_difference_as_percent_of_the_mean_size": 0.9, "mean_absolute_difference_in_changes_between_members_as_percent_of_their_mean_size": 70.8}, "B2GP-PLYP-D3(BJ) against ωB97M-V": {"on_each_member's_sign": {"agree": 4, "disagree": 0}, "on_each_pair's_order": {"agree": 6, "disagree": 0}, "mean_difference": 0.135, "mean_absolute_difference_as_percent_of_the_mean_size": 1.7, "mean_absolute_difference_in_changes_between_members_as_percent_of_their_mean_size": 50.0}, "CCSD(T) against ωB97M-V": {"on_each_member's_sign": {"agree": 2, "disagree": 0}, "on_each_pair's_order": {"agree": 1, "disagree": 0}, "mean_difference": 0.095, "mean_absolute_difference_as_percent_of_the_mean_size": 1.2, "mean_absolute_difference_in_changes_between_members_as_percent_of_their_mean_size": 73.9}}}, {"quantity": "the adiabatic electron affinity, in eV", "methods_and_checks": ["Single points in PySCF, in a triple-zeta basis with diffuse functions (quadruple zeta for CCSD(T)), on ωB97X-D3(BJ) structures, with a shared spin–orbit shift and, unless the value is vertical, zero-point energy. A member may never have been made. Each ion has the lowest form that any start reached. Other isomers weren't searched for, and may lie lower. The check that follows covers only the members that are marked as within it. On 36 measured adiabatic electron affinities of transition metals' compounds (mostly oxides and carbonyls, with only two halides), ωB97M-V is off by a mean of 0.20 eV (9.8%), which passes the limit of 12% that was set beforehand, as do its trends."], "members": [{"member": "Ru(allyl)Br", "ωB97M-V": 1.8, "PBE0-D3(BJ)": 1.68, "r²SCAN-D4": 1.67, "B2GP-PLYP-D3(BJ)": 1.88, "CCSD(T)": 1.88}, {"member": "Ru(allyl)Br(CO)", "ωB97M-V": 1.82, "PBE0-D3(BJ)": 1.75, "r²SCAN-D4": 1.69, "B2GP-PLYP-D3(BJ)": 1.68, "CCSD(T)": 1.7}, {"member": "Ru(allyl)Br(CO)2", "ωB97M-V": 2.0, "PBE0-D3(BJ)": 2.02, "r²SCAN-D4": 2.08, "B2GP-PLYP-D3(BJ)": 2.09}, {"member": "Ru(allyl)Br(CO)3", "note": "Ru(allyl)Br(CO)3⁻ has 1 stretched or broken Ru–C bond (3.76 Å). So this value isn't comparable with an intact ion's.", "ωB97M-V": 1.07, "PBE0-D3(BJ)": 1.27, "r²SCAN-D4": 1.41, "B2GP-PLYP-D3(BJ)": 1.23}], "agreement": {"margin": 0.05, "all methods": {"on_each_member's_sign": {"agree": 4, "disagree": 0}, "on_each_pair's_order": {"agree": 5, "disagree": 1}}, "PBE0-D3(BJ) against ωB97M-V": {"on_each_member's_sign": {"agree": 4, "disagree": 0}, "on_each_pair's_order": {"agree": 5, "disagree": 0, "too_close_to_tell": 1}, "mean_difference": 0.0075, "mean_absolute_difference_as_percent_of_the_mean_size": 6.1, "mean_absolute_difference_in_changes_between_members_as_percent_of_their_mean_size": 37.4}, "r²SCAN-D4 against ωB97M-V": {"on_each_member's_sign": {"agree": 4, "disagree": 0}, "on_each_pair's_order": {"agree": 5, "disagree": 0, "too_close_to_tell": 1}, "mean_difference": 0.04, "mean_absolute_difference_as_percent_of_the_mean_size": 10.2, "mean_absolute_difference_in_changes_between_members_as_percent_of_their_mean_size": 57.7}, "B2GP-PLYP-D3(BJ) against ωB97M-V": {"on_each_member's_sign": {"agree": 4, "disagree": 0}, "on_each_pair's_order": {"agree": 5, "disagree": 0, "too_close_to_tell": 1}, "mean_difference": 0.0475, "mean_absolute_difference_as_percent_of_the_mean_size": 7.0, "mean_absolute_difference_in_changes_between_members_as_percent_of_their_mean_size": 32.4}, "CCSD(T) against ωB97M-V": {"on_each_member's_sign": {"agree": 2, "disagree": 0}, "on_each_pair's_order": {"agree": 0, "disagree": 0, "too_close_to_tell": 1}, "mean_difference": -0.02, "mean_absolute_difference_as_percent_of_the_mean_size": 5.5, "mean_absolute_difference_in_changes_between_members_as_percent_of_their_mean_size": null}}}, {"quantity": "the peak of the total cross section for ionisation by electrons, in Å²", "methods_and_checks": ["The binary-encounter-Bethe (BEB) model, on PySCF's Hartree–Fock orbitals with its threshold moved to DFT's ionisation energy, or on G₀W₀'s levels from ωB97X-D3(BJ). Both have core potentials beyond Ne. On 1 measured peak cross section of a transition metal's compound, BEB on Hartree–Fock's levels is off by 0.30 Å² (2.0%), but that is too few to judge."], "members": [{"member": "Ru(allyl)Br", "BEB on Hartree–Fock's levels": 16.2, "BEB on G₀W₀'s levels": 18.9}, {"member": "Ru(allyl)Br(CO)", "BEB on Hartree–Fock's levels": 18.4, "BEB on G₀W₀'s levels": 21.3}, {"member": "Ru(allyl)Br(CO)2", "BEB on Hartree–Fock's levels": 20.7, "BEB on G₀W₀'s levels": 24.2}, {"member": "Ru(allyl)Br(CO)3", "BEB on Hartree–Fock's levels": 23.0, "BEB on G₀W₀'s levels": 27.0}], "agreement": {"BEB on G₀W₀'s levels against BEB on Hartree–Fock's levels": {"on_each_member's_sign": {"agree": 4, "disagree": 0}, "on_each_pair's_order": {"agree": 6, "disagree": 0}, "mean_difference": 3.28, "mean_absolute_difference_as_percent_of_the_mean_size": 16.7, "mean_absolute_difference_in_changes_between_members_as_percent_of_their_mean_size": 19.8}}}, {"quantity": "the mean static electronic polarisability, in Å³", "methods_and_checks": ["ωB97M-V without its VV10 term, in PySCF, with all electrons in x2c-TZVPPall and diffuse functions. The polarisability is the electronic part alone, from the dipole in small static fields. The check that follows covers only the members that are marked as within it. On 16 measured polarisabilities (of hydrides, halides, three metallocenes and OsO4), ωB97M-V is off by a mean of 0.31 Å³ (3.6%), which passes the limit of 6% that was set beforehand, as do its trends."], "members": [{"member": "Ru(allyl)Br", "ωB97M-V": 14.3}, {"member": "Ru(allyl)Br(CO)", "ωB97M-V": 16.3}, {"member": "Ru(allyl)Br(CO)2", "ωB97M-V": 18.5}, {"member": "Ru(allyl)Br(CO)3", "ωB97M-V": 20.3}]}]}